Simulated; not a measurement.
{"formula": "CdGa2S4", "space_group": "I-4", "property": "the band gap in the modified Becke–Johnson potential, a semilocal stand-in for a hybrid", "method": {"name": "the mBJ potential, starting from the crystal as relaxed in r²SCAN", "program": "VASP 6.6.1", "run_in": "mBJ", "in_general": "Tran and Blaha's potential (2009) is made for gaps. It is self-consistent on the ground state's structure and magnetic order, without spin–orbit coupling. In our tests against measured gaps, it erred by 0.2 eV without bias for 29 common s–p semiconductors, where r²SCAN was 0.55 too low. mBJ averaged 0.7 too low for wide-gap insulators, 0.4 for empty d shells and 1.3 for copper(I). Open d shells can be far off. VASP gives the potential and its levels, and our own scripts find the band edges.", "caveats": ["The authors of mBJ fitted its two parameters to the measured band gaps of 23 solids, and this crystal may have been among them."]}, "values": {"band_gap_in_mBJ_in_eV": 3.5, "excess_of_the_least_direct_gap_over_the_band_gap_in_mBJ_in_eV": 0}, "structure": {"cell": {"a": 5.6, "c": 10.198}, "sites": [["Cd", "2a", 0, 0, 0], ["Ga", "2b", 0, 0, 0.5], ["Ga", "2c", 0, 0.5, 0.25], ["S", "8g", 0.2332, 0.2271, 0.6354]], "relaxed_in": "r²SCAN", "starting_structure": "a measured one from the Crystallography Open Database"}, "notes_on_the_results": {"notes": ["Band gap in mBJ, by VASP, on the structure that r²SCAN gave: 3.50 eV, direct, at Γ.", "The potential's strength c, which follows from the cell's mean of |∇ρ|/ρ, is 1.28. Becke and Johnson's own potential has c = 1.", "Band gap in r²SCAN itself, by our DFT code in the ground state: 2.73 eV, direct, at Γ."]}, "run_times": {"this_calculation": ["VASP, mBJ ground state and band-edge search (7 atoms, 4×4×4 k-mesh): 59 s on 16 vCPUs (AMD EPYC)."]}}